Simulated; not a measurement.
{"formula": "AgAu", "space_group": "Pmma", "property": "Mössbauer parameters", "of": {"nucleus": "197Au"}, "method": {"name": "r²SCAN", "program": "dft", "known_error": "Those of linear gold(I) were 11 to 38% too small, and those of square-planar gold(III) up to 1.9 mm/s off, most of all where the measured one is near zero."}, "notes": ["Spin–orbit coupling is left out, which can move the gradients at and beside Au. In our tests it moved some heavy elements' by next to nothing, and Bi's in Bi₂Se₃ by over half."], "structure": {"cell": {"a": 4.802, "b": 2.862, "c": 5.069}, "sites": [["Ag", "2e", 0.25, 0, 0.1646], ["Au", "2f", 0.25, 0.5, 0.6663]], "relaxed_in": "r²SCAN", "starting_structure": "a calculated one from the Alexandria database"}, "values": {"sites": {"Au": {"isomer_shift_mm_per_s": null, "quadrupole_splitting_mm_per_s": -0.54, "Vzz_1e21_V_per_m2": -5.0, "asymmetry": 0.25, "Vzz_axis": "along b (towards a neighbouring Au)"}}}, "ground_state": {"method": "r²SCAN", "program": "dft", "energy_above_hull_meV_per_atom": 7, "magnetic_order": "none"}, "notes_on_the_results": {"notes": ["The parameters are for atoms at rest. Velocities are for the γ ray of 77.3 keV. The splitting has the sign of eQVzz, for the ground level's tabulated quadrupole moment Q of +547 mb (Stone, IAEA, INDC(NDS)-0833, 2021).", "At Au the isomer shift comes out as +0.71 mm/s.", "By Löwdin's projections in the DFT code, Au's d orbitals hold 9.80 electrons, and dxy + dx²−y² − (dxz + dyz)/2 − dz² is +0.02, with z along the axis of Vzz. These counts move charge from anions to cations, so they compare only between sites with like neighbours, and to about 0.03 electron. A positive imbalance makes Vzz more positive, but uneven p orbitals, which aren't counted, often outweigh it.", "The isomer shift is against a source in Pt, from the density at the nucleus by a straight line that is fitted to the measured shifts of 12 sites. It misses those by nearly a fifth of their range, so the shift isn't given as a value.", "The remaining notes are on the crystal's structure and ground state.", "The crystal lies 7 meV per atom above another structure of this formula, one built by analogy with a form of CuAu, in space group P4/mmm."]}, "run_times": {"this_property": ["r²SCAN single point with electric field gradients (4 atoms, 14,144 k-points): 19 s on 16 vCPUs (AMD EPYC).", "r²SCAN single point with electric field gradients on a coarser k-mesh as a check (4 atoms, 5,544 k-points): 73 s on 4 vCPUs (Intel Xeon).", "r²SCAN single point (4 atoms, 3,060 k-points): 76 s on 4 vCPUs (Intel Xeon).", "Together these used 15 vCPU-minutes."]}}